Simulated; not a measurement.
{"formula": "VAuGa", "space_group": "P2_1/m", "property": "relaxed structure and formation energy", "method": {"name": "r²SCAN", "program": "our DFT code", "known_error": "On magnetic metals in our tests, it missed measured formation enthalpies by 0.08 eV per atom and volumes by 2% on average. Its competing phases and elements may have used any of our builds. Put on one zero, their energies agreed within 0.13 meV per atom in nine of ten, but about one magnetic run in fifty ended in another state."}, "notes": ["A learned potential took the relaxation's first steps, and DFT finished it. No distortion of lower symmetry was looked for, except any that an order of spins or orbitals brings, so the crystal may be unstable against one.", "The values with spin–orbit coupling rest on a further run, with no atom moved and the spins started along c. All the others leave it out. In our tests on six compounds, our DFT code and VASP differed by 0.01 eV per atom on average in the coupling's effect on the formation energy.", "The hull is built from a list of measured and predicted phases of these elements, in the same method. Most of those were relaxed by a learned potential and then loosely by DFT, which in a few left the potential's cell as it was.", "In our tests the cohesive energies of 22 transition metals missed by 0.4 eV per atom on average, and a compound carries its elements' errors in proportion.", "The states at the Fermi level are averaged over about 0.1 eV.", "The formation energy is relative to bcc V, fcc Au and α-Ga.", "Our list of phases has no other structure of this formula, so none was compared.", "r²SCAN's large moments on V made several metals' volumes over 5% too large in our tests."], "caution": "Some of these results are doubtful; see the notes after them.", "values": {"formation_energy_eV_per_atom": -0.246, "energy_above_hull_meV_per_atom": 0, "cohesive_energy_eV_per_atom": 3.89, "band_gap_eV": 0.0, "states_at_fermi_level_per_eV_per_atom": 0.27, "unenhanced_sommerfeld_coefficient_mJ_per_K2_per_mol_of_atoms": 0.63, "density_g_per_cm3": 11.21, "volume_Å3_per_atom": 15.68, "magnetic_order": "antiferromagnetic", "kind_of_order_is_decided_in_this_method": true, "net_moment_μB_per_formula_unit": 0.0, "formation_energy_with_spin_orbit_eV_per_atom": -0.265, "band_gap_with_spin_orbit_eV": 0.0, "states_at_fermi_level_with_spin_orbit_per_eV_per_atom": 0.29, "dimensions_of_bonding": 3, "is_polar": false, "nearest_neighbours_Å": {"Au–Ga": 2.63, "V–Ga": 2.69}, "neighbours": {"V": "4 Ga (2 at 2.69, 1 at 2.78 and 1 at 2.86 Å), 4 V (2 at 2.70 and 2 at 2.74 Å) and 4 Au (2 at 2.77, 1 at 2.88 and 1 at 2.99 Å) [cuboctahedron]", "Au": "5 Ga (1 at 2.63, 2 at 2.68 and 2 at 2.76 Å), 4 V (2 at 2.77, 1 at 2.88 and 1 at 2.99 Å) and 2 Au at 2.97 Å", "Ga": "5 Au (1 at 2.63, 2 at 2.68 and 2 at 2.76 Å), 4 V (2 at 2.69, 1 at 2.78 and 1 at 2.86 Å) and 2 Ga at 3.14 Å"}, "lowest_mixture_of_other_formulas": [{"formula": "VGa", "space_group": "P4/mmm", "share_of_atoms": 0.444, "formation_energy_eV_per_atom": -0.301, "structure_is_by_analogy": true}, {"formula": "VAu2", "space_group": "Immm", "share_of_atoms": 0.333, "formation_energy_eV_per_atom": -0.168, "structure_is_from": "the Materials Project"}, {"formula": "AuGa", "space_group": "Pnma", "share_of_atoms": 0.222, "formation_energy_eV_per_atom": -0.219, "structure_is_from": "the Materials Project"}], "energy_above_that_mixture_meV_per_atom": -7}, "structure": {"cell": {"a": 4.055, "b": 3.621, "c": 6.55, "beta": 101.96}, "sites": [["V", "2e", 0.2458, 0.25, 0.498], ["Au", "2e", 0.8379, 0.25, 0.8292], ["Ga", "2e", 0.6566, 0.25, 0.1917]], "relaxed_in": "r²SCAN", "before_relaxation": {"source": "a calculated one from the Alexandria database", "space_group": "P2_1/m", "cell": {"a": 4.101, "b": 3.478, "c": 6.714, "beta": 101.84}, "sites": [["V", "2e", 0.2456, 0.25, 0.4973], ["Au", "2e", 0.8395, 0.25, 0.8287], ["Ga", "2e", 0.6615, 0.25, 0.1976]]}}, "notes_on_the_results": {"notes": ["Only some starts reach its moments, and DFT often gives such a metal moments that the real one lacks, so this one's may not be real.", "Its electrons could fill whole bands, but these overlap the next by at least 1.77 eV."]}, "run_times": {"relaxation_and_ground_state": ["The learned potential PET-OMat, first guess at the structure, which DFT may not use (6 atoms): 14 s on 4 vCPUs (AMD EPYC).", "Our DFT code, r²SCAN single point, 17 runs (6 atoms): from 9 s (360 k-points, light settings) to 37 s (360 k-points, spin-polarised, light settings) on 4 vCPUs (Intel Xeon), summing to 6.2 min.", "Our DFT code, r²SCAN single point, 17 runs (spin-polarised): from 12 s (12 atoms, 196 k-points, light settings) to 40 s (6 atoms, 910 k-points) on 16 vCPUs (Intel Xeon), summing to 6.8 min.", "Our DFT code, r²SCAN relaxation, 7 runs: from 12 s (6 atoms, 400 k-points, 9 steps) to 97 s (12 atoms, 480 k-points, spin-polarised, 6 steps) on 16 vCPUs (Intel Xeon), summing to 4.7 min.", "Our DFT code, r²SCAN single point with band energies (6 atoms, 910 k-points, bands at 612 k-points, spin-polarised): 37 s on 16 vCPUs (Intel Xeon).", "Our DFT code, r²SCAN single point with density of states (6 atoms, 192 k-points, 1,536-point k-mesh for the density of states, spin-polarised): 31 s on 16 vCPUs (Intel Xeon).", "Our DFT code, r²SCAN+SOC single point with density of states (6 atoms, 192 k-points, 1,536-point k-mesh for the density of states): 60 s on 16 vCPUs (Intel Xeon).", "Together these used 4.1 vCPU-hours."]}}